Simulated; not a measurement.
{"formula": "Hf4Ir7Si6", "space_group": "Im-3m", "property": "Bader charges", "method": {"name": "r²SCAN, with Bader's analysis of the density", "program": "our DFT code", "known_error": "In our tests on over 100 crystals, our DFT code's and VASP's mean charges of an element differed by 0.01 e in the median, and by about 0.3 e at most, in perchlorates, where our DFT code's match a calculation with all the electrons."}, "notes": ["Sites are numbered by element in the order of the structure's list, and are given only where an element's atoms differ by 0.05 e or more.", "A Bader charge is not an oxidation state: in a salt it's usually smaller, and in an alloy it also counts how the atoms share the space.", "Our own script averages the atoms' charges, and gives any maximum of the density on a bond between two like atoms of a non-metal or metalloid to those atoms.", "Electrons between the atoms, as in an electride, count as an atom's unless the density has a maximum there.", "The values leave out spin–orbit coupling."], "values": {"mean_charges_e": {"Hf": 1.9, "Ir": -1.51, "Si": 0.49}, "charges_of_unlike_sites_e": {"Ir1": -1.46, "Ir2": -1.52}, "mean_basin_volumes_Å3": {"Hf": 12.3, "Ir": 19.6, "Si": 12.2}}, "structure": {"cell": {"a": 8.032}, "sites": [["Hf", "8c", 0.25, 0.25, 0.25], ["Ir", "2a", 0, 0, 0], ["Ir", "12d", 0.25, 0, 0.5], ["Si", "12e", 0.3193, 0, 0]], "relaxed_in": "r²SCAN", "starting_structure": "a calculated one from the Alexandria database"}, "ground_state": {"method": "r²SCAN", "program": "our DFT code", "energy_above_hull_meV_per_atom": 0, "magnetic_order": "none"}, "run_times": {"this_property": ["Our DFT code, r²SCAN single point with Bader charges (17 atoms, 7×7×7 k-mesh): 47 s on 4 vCPUs (AMD EPYC)."]}}